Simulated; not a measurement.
{"formula": "NaSb", "space_group": "P2_1/c", "property": "relaxed structure and ground state", "method": {"name": "RPBE", "program": "dft", "in_general": "The crystal is relaxed with density functional theory in a plane-wave PAW code, using RPBE, a GGA functional, with spin. DFT starts from a learned potential's guess (PET-MAD or PET-OMat) where that lies near the starting structure, and from the starting structure too where the guess goes far. A few collinear magnetic orders are tried wherever a moment survives, and the relaxation keeps the starting symmetry unless such an order lowers it. All this is at 0 K, for perfectly ordered crystals, without zero-point energy, spin–orbit coupling, a Hubbard U or long-range dispersion forces."}, "structure": {"cell": {"a": 6.925, "b": 6.521, "c": 12.79, "beta": 117.3}, "sites": [["Na", "4e", 0.2295, 0.0983, 0.3265], ["Na", "4e", 0.2338, 0.6654, 0.5422], ["Sb", "4e", 0.2948, 0.1636, 0.6066], ["Sb", "4e", 0.3089, 0.5944, 0.296]], "relaxed_in": "RPBE", "starting_structure": "a measured one from the Crystallography Open Database", "before_relaxation": {"space_group": "P2_1/c", "cell": {"a": 6.8, "b": 6.34, "c": 12.48, "beta": 117.6}, "sites": [["Na", "4e", 0.2108, 0.1108, 0.3251], ["Na", "4e", 0.2179, 0.6725, 0.5409], ["Sb", "4e", 0.2932, 0.1599, 0.6051], ["Sb", "4e", 0.3076, 0.6006, 0.2954]]}}, "values": {"volume_Å3_per_atom": 32.08, "density_g_per_cm3": 3.75, "formation_energy_eV_per_atom": -0.345, "band_gap_eV": 0.42, "least_direct_gap_eV": 0.58, "magnetic_order": "none"}, "measured": ["Measured at an unlisted temperature: a = 6.800 Å, b = 6.340 Å, c = 12.480 Å and β = 117.60° (Wyckoff, Crystal Structures, volume 1, 1963; COD 9008950). The relaxed volume is 7.6% larger. In the measured cell, the relaxed fractional coordinates put every atom within 0.15 Å of its measured place."], "notes_on_the_results": {"notes": ["Relaxed NaSb: space group P2_1/c, 16 atoms in the primitive cell, 32.08 Å³ per atom, 3.75 g/cm³", "Neighbours: Na1 has 6 Sb at 3.32 to 3.45 Å and 3 Na (1 at 3.64, 1 at 3.94 and 1 at 4.03 Å). Na2 has 6 Sb at 3.33 to 3.45 Å and 4 Na at 3.62 to 4.03 Å. Sb1 has 2 Sb at 2.91 Å (107° apart) and 6 Na at 3.33 to 3.45 Å. Sb2 has 2 Sb at 2.91 Å (110° apart) and 6 Na at 3.32 to 3.45 Å.", "DFT ends in this structure both from the starting structure and from a learned potential's guess.", "Formation energy: −0.345 eV per atom, from bcc Na (space group Im-3m) and rhombohedral Sb (space group R-3m).", "Magnetism: no moments survive from a start with parallel spins.", "Band gap (RPBE): 0.42 eV, indirect, from a point near k = (0.46, 0.37, −0.01) to a point near k = (0.29, 0, −0.04). The least direct gap is 0.58 eV, at a point near k = (0.26, 0, 0.03). Here k is in the reciprocal axes of the conventional cell."]}, "run_times": {"this_calculation": ["RPBE single point, 3 runs (16 atoms): from 34 s (90 k-points) to 38 s (24 k-points, spin-polarised) on 4 vCPUs (AMD EPYC), summing to 1.8 min.", "RPBE relaxation (16 atoms, 48 k-points, 8 steps): 17 s on 16 vCPUs (Intel Xeon).", "RPBE relaxation (16 atoms, 18 k-points, 5 steps): 38 s on 4 vCPUs (AMD EPYC).", "RPBE single point with band energies, 3 runs (16 atoms, 48 k-points): from 6 s (bands at 30 k-points) to 17 s (bands at 97 k-points) on 16 vCPUs, summing to 34 s.", "RPBE single point with band energies (16 atoms, 48 k-points, bands at 11 k-points): 23 s on 4 vCPUs (AMD EPYC).", "Together these used 25 vCPU-minutes."]}}